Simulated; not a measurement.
{"formula": "Hf4FeNi", "space_group": "I422", "property": "altermagnetism and spin splitting", "method": {"name": "r²SCAN", "program": "dft", "known_error": "Its classing of a given order agreed with a second analysis for all 137 antiferromagnets in our tests, so it is as sure as the calculated order and structure."}, "notes": ["The values leave out spin–orbit coupling.", "The remaining notes are on the crystal's structure and ground state.", "r²SCAN puts the magnetic metals Cr, Fe and Co too low in energy beside many of their compounds, so one that has been made can seem unstable, most of all where that element is among its competing phases.", "r²SCAN can give a metal moments that are too large, or that the real one lacks, and can choose the wrong order."], "values": {"is_altermagnet": false, "largest_spin_moment_within_a_sphere_μB": 1.3}, "structure": {"cell": {"a": 6.273, "c": 5.502}, "sites": [["Hf", "8j", 0.1736, 0.6736, 0.25], ["Fe", "2a", 0, 0, 0], ["Ni", "2b", 0, 0, 0.5]], "relaxed_in": "r²SCAN", "starting_structure": "a calculated one from the Alexandria database"}, "ground_state": {"method": "r²SCAN", "program": "dft", "energy_above_hull_meV_per_atom": 70, "magnetic_order": "antiferromagnetic"}, "notes_on_the_results": {"notes": ["In the calculated order, spins are opposed in half of the Fe–Fe pairs at 5.22 Å and in none at 5.50 Å. The real crystal's pattern can be another.", "It isn't an altermagnet, since a translation takes one spin's atoms to the other's, which makes the two spins' bands the same at every k-point. None of the orders that were searched is one."]}}